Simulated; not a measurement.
{"formula": "Ca3Cu3Al8", "space_group": "C2/m", "property": "Bader charges", "method": {"name": "r²SCAN, with Bader's analysis of the density", "program": "our DFT code", "known_error": "In our tests on over 100 crystals, our DFT code's and VASP's mean charges of an element differed by 0.01 e in the median, and by about 0.3 e at most, in perchlorates, where our DFT code's match a calculation with all the electrons."}, "notes": ["Sites are numbered by element in the order of the structure's list, and are given only where an element's atoms differ by 0.05 e or more.", "A Bader charge is not an oxidation state: in a salt it's usually smaller, and in an alloy it also counts how the atoms share the space.", "Our own script averages the atoms' charges, and gives any maximum of the density on a bond between two like atoms of a non-metal or metalloid to those atoms.", "Electrons between the atoms, as in an electride, count as an atom's unless the density has a maximum there."], "values": {"mean_charges_e": {"Ca": 1.3, "Cu": -1.71, "Al": 0.15}, "charges_of_unlike_sites_e": {"Ca1": 1.34, "Ca2": 1.27, "Cu1": -1.43, "Cu2": -1.84, "Al1": -0.24, "Al2": 0.62, "Al3": -0.24, "Al4": 0.47}, "mean_basin_volumes_Å3": {"Ca": 13.4, "Cu": 24.2, "Al": 18.0}}, "structure": {"cell": {"a": 15.722, "b": 4.341, "c": 9.32, "beta": 126.1}, "sites": [["Ca", "2a", 0, 0, 0], ["Ca", "4i", 0.2874, 0, 0.2862], ["Cu", "2c", 0, 0, 0.5], ["Cu", "4i", 0.348, 0, 0.9955], ["Al", "4i", 0.1351, 0, 0.426], ["Al", "4i", 0.1466, 0, 0.8669], ["Al", "4i", 0.3451, 0, 0.7179], ["Al", "4i", 0.4955, 0, 0.3228]], "relaxed_in": "r²SCAN", "starting_structure": "a calculated one from the Alexandria database"}, "ground_state": {"method": "r²SCAN", "program": "our DFT code", "energy_above_hull_meV_per_atom": 87, "magnetic_order": "none"}, "run_times": {"this_property": ["Our DFT code, r²SCAN single point with Bader charges (14 atoms, 400 k-points): 22 s on 16 vCPUs (AMD EPYC)."]}}